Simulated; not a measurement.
{"property": "XPS core-level shifts at a defect", "host": "germanium", "formula": "Ge", "space_group": "Fd-3m", "defect": "C on a site of Ge next to S on a site of Ge", "symbol": "C_Ge–S_Ge(0)", "charge": 0, "series": ["Core-level shifts of S in germanium", "Core-level shifts of C in germanium", "Core-level shifts of the host's atoms around a guest on a site of Ge next to S on a site of Ge in germanium"], "method": "Every value is calculated by DFT, and not measured, in the plane-wave PAW program VASP 6.6.1. The cell has 216 sites, on the measured lattice (at 298 K, doi:10.1107/S0021889875010965), with one mean-value k-point, a cutoff of 410 eV, a finer grid for the density than usual and the PAW files C, Ge_GW and S_GW. The Ge that gets a hole has Ge_d_GW instead, whose d shell is in the valence, both with the hole and without, but not in the relaxation or the table of atoms. The start is the lowest state of this charge in an earlier search of many sites, shapes and spins, in r²SCAN and HSE06. Its relaxation is in the meta-GGA r²SCAN, as a closed shell. That state's bonds, charges and core levels are used to choose at most three atoms, within 5.5 Å of the defect. On that structure, r²SCAN, the screened hybrid HSE06 and the GGA PBEsol give each one's binding energy as the difference of two total energies (ΔSCF), without and with a whole core hole. Its electron leaves the cell, the valence electrons relax, and the atoms and the other core electrons are held. The hole has no spin, and there is no spin–orbit coupling. Such an energy holds a constant of the PAW file, so only its shift is given, from a reference in the same supercell. Our own code aligns each cell with the perfect one by its far atoms' core levels, and takes out the potential of a charged defect's images, as Kumagai and Oba's point charges (Phys. Rev. B 89, 195205) in the crystal's calculated static permittivity. Bader charges are from critic2, with the smooth valence density summed in the whole density's basins, so they can differ from all-electron ones. The warm-ups start from neutral atoms' density, which in a charged cell draws a harmless warning from VASP's mixer (BRMIX).", "definitions": "A positive shift is to a higher binding energy. It's that between two peaks of one sample, with one Fermi level, in the limit of few defects. A defect that moves the Fermi level also moves all the peaks together, which isn't counted. A charged defect's own potential is counted, with no screening by free carriers or by a nearby defect of the other sign. The initial-state part is from the Kohn–Sham core level in the ground state, and the screening part is the rest, which is negative where the electrons screen the hole better than at the reference. The final state is the one that an SCF with a closed shell reached, and there are no satellites, widths or intensities. Few atoms lie beside a dilute defect, so a shift doesn't show that its peak could be seen. A small v is a vacancy.", "lab_check": "This method missed its lab check, whose mark was a mean miss of 25%. On 36 shifts of a host's atom with one or two known bonds changed, r²SCAN's mean miss was 0.63 eV, or 56% of the measured shifts' mean size (59% in HSE06 and 52% in PBEsol). Of the 34 that were measured at 0.3 eV or more, it gave 33 the right sign and 1 almost no shift, but it gave the smaller shift of Si–H in silicon the wrong sign. All are lines of O, C, Si, Ge or As, so no metal's line was checked, and none was measured at a lone defect in a bulk crystal. They are of the same bond at a surface, at an interface or in a film, where its strain, screening and charge differ. Our shift was too large in 13 of the 14 where our defect was charged (mostly O–H), and too small in 15 of the 22 where it was neutral. On 6 shifts between two forms of a guest, mostly in heavily doped or implanted samples, r²SCAN's mean miss was 2.55 eV (89%), with every sign right. Most of that miss is from two shifts in SiO₂ between forms of opposite charge, which it made about 2.5 times too large.", "known_error": "In our tests in r²SCAN, a cell about twice as large moved 35 shifts at 16 charged defects by a mean 0.02 eV (1.5% of their mean size) and at most 0.08, and 12 shifts at 6 neutral ones by a mean 0.04 eV (6%) and at most 0.15, at a deep defect in silicon. A cutoff of 600 eV with harder PAW files for the light elements moved 20 shifts by a mean 0.01 eV (0.7%). Like atoms' core levels in the perfect cells differ by up to 0.04 eV, and mostly by under 0.01, so a shift of under 0.1 eV means little. Searching 61 defects again, with three times the random moves, found a lower state at 7 of their 183 stable charges (4%).", "notes": ["With one k-point, atoms that should be alike beside a deep defect in silicon can differ in their places and shifts, and the most shifted of them is the one given. This host's narrow gap probably gives it the same error.", "In our tests on a few gas molecules, the frozen core of this PAW file for S made S 2p shifts about 6% larger than all-electron ΔSCF's in PySCF."], "lines": [{"line": "S 2p", "atom": "S1", "which": "the defect's own S", "neighbours_in_r²SCAN": "3 Ge at 2.40 Å", "Bader_charge_in_r²SCAN_e": -0.74, "against": "the line of S_Ge(0) in the same crystal", "note": "With the hole the lowest empty level lies only 0.03 eV in PBEsol above the highest filled one, at this k-point, and the far atoms feel only part of the charge that they do of a hole in the perfect crystal (73% in PBEsol). So some charge may have fallen towards that hole, or another final state may lie close by, and this shift is less sure. With the hole in the reference the lowest empty level lies only 0.03 eV in PBEsol above the highest filled one, at this k-point. So some charge may have fallen towards that hole, or another final state may lie close by, and this shift is less sure.", "shift_eV": {"r²SCAN": 0.25, "HSE06": 0.25, "PBEsol": 0.18}, "agreement_between_methods": "The three methods agree on the sign. They span 0.07 eV, or 31% of their mean size.", "parts_in_r²SCAN_eV": {"initial_state": 0.17, "screening": 0.08}, "alignment_and_images_included_in_r²SCAN_eV": -0.02, "reference_sites_in_r²SCAN": [{"neighbours": "3 Ge at 2.38 Å", "Bader_charge_e": -0.79}]}, {"line": "C 1s", "atom": "C2", "which": "the defect's own C", "neighbours_in_r²SCAN": "3 Ge at 1.94 Å", "Bader_charge_in_r²SCAN_e": -1.24, "against": "the line of C_Ge(0) in the same crystal", "shift_eV": {"r²SCAN": -1.68, "HSE06": -1.81}, "no_value": {"PBEsol": "With the core hole, holes spilt into the valence band."}, "agreement_between_methods": "The two methods agree on the sign. They span 0.13 eV, or 7% of their mean size.", "parts_in_r²SCAN_eV": {"initial_state": -1.58, "screening": -0.1}, "alignment_and_images_included_in_r²SCAN_eV": 0.01, "reference_sites_in_r²SCAN": [{"neighbours": "4 Ge at 2.10 Å", "Bader_charge_e": -1.15}]}, {"line": "Ge 2p", "atom": "Ge4", "which": "the Ge whose bonds the defect changes most, or one of several such, which is on or near a site of its own, 1.9 Å from the nearest part of the defect", "neighbours_in_r²SCAN": "1 C at 1.94 Å and 3 Ge at 2.46 to 2.51 Å", "Bader_charge_in_r²SCAN_e": 0.46, "against": "the line of Ge in the perfect crystal", "shift_eV": {"r²SCAN": 0.01, "HSE06": 0.0, "PBEsol": 0.03}, "agreement_between_methods": "The three methods agree that it's within 0.1 eV of zero. They span 0.03 eV.", "parts_in_r²SCAN_eV": {"initial_state": -0.07, "screening": 0.08}, "alignment_and_images_included_in_r²SCAN_eV": -0.02, "reference_sites_in_r²SCAN": [{"neighbours": "4 Ge at 2.45 Å", "Bader_charge_e": 0.0}]}], "structure_in_r²SCAN": {"shape": "One S lies on a 4-fold site of Ge, with 3 Ge at 2.40 Å. One C lies 0.70 Å from a 4-fold site of Ge, with 3 Ge at 1.94 Å. Those two atoms are 3.37 Å apart.", "largest_force_eV_per_Å": 0.03, "triplet_above_the_closed_shell_at_this_structure_and_k_point_eV": 0.36, "nearest_and_most_shifted_atoms": {"columns": "atom, x, y and z (Å from the defect's middle), Bader charge (e), and initial-state shift (eV; C 1s, Ge 2p and S 2p) from its own site in the perfect crystal, or for one of the defect's own atoms from its reference. The initial-state shifts of Ge are rough here, with the d shell frozen, which has moved them by up to 0.6 eV, or more than their size", "rows": ["S1 -0.973 -0.973 0.974 -0.74 +0.17", "C2 0.973 0.974 -0.973 -1.24 -1.58", "Ge3 1.855 1.855 0.516 +0.46 -0.07", "Ge4 -0.516 1.856 -1.855 +0.46 -0.07", "Ge5 1.855 -0.516 -1.855 +0.46 -0.07", "Ge6 -2.317 -2.317 -0.496 +0.25 +0.67", "Ge7 -2.317 0.497 2.318 +0.25 +0.67", "Ge8 0.497 -2.318 2.318 +0.25 +0.67", "Ge9 3.406 0.590 -3.406 +0.00 -0.25", "Ge10 0.590 3.406 -3.406 +0.00 -0.25", "Ge11 3.406 3.406 -0.589 +0.00 -0.25", "Ge12 -3.722 -3.722 0.911 +0.00 +0.06", "Ge13 -3.722 -0.910 3.723 +0.00 +0.06", "Ge14 -0.910 -3.722 3.723 +0.00 +0.06", "Ge15 -2.122 0.591 -3.303 -0.01 +0.02", "Ge16 -2.122 3.303 -0.590 -0.01 +0.02", "Ge17 4.820 2.011 -2.011 -0.01 -0.14", "Ge18 2.011 4.821 -2.011 -0.01 -0.14"]}, "references": {"C_Ge(0)": "One C lies on a 4-fold site of Ge, with 4 Ge at 2.10 Å.", "S_Ge(0)": "One S lies between the sites, with 3 Ge at 2.38 Å. A 4-fold site of Ge is empty, 1.08 Å from the S."}, "primitive_cell_Å": ["0.0000 2.8289 -2.8289", "-2.8285 -2.8288 0.0000", "0.0000 2.8289 2.8289"], "supercell_matrix": [[3, 6, 3], [3, 0, 3], [3, 0, -3]], "nearest_image_Å": 17}, "run_times": ["r²SCAN relaxation in VASP, with core levels and a triplet's single point, 3 runs (216 atoms): 1,327 to 1,649 s each on 16 vCPUs (AMD EPYC).", "r²SCAN relaxation of the perfect cell in VASP, with core levels (216 atoms): 403 s on 16 vCPUs (AMD EPYC).", "r²SCAN single point in VASP, and its Bader charges in critic2, 4 runs (216 atoms): 734 to 1,284 s each on 16 vCPUs (AMD EPYC, Intel Xeon).", "r²SCAN single points without a core hole and with each, in VASP, from a semilocal warm-up, 5 runs (216 atoms): 935 to 3,540 s each on 16 vCPUs (AMD EPYC).", "HSE06 single point without a core hole, in VASP, from a semilocal warm-up, 6 runs (216 atoms): 1,335 to 3,432 s each on 16 vCPUs (AMD EPYC, Intel Xeon).", "HSE06 single point with a core hole, in VASP, from a semilocal warm-up, 6 runs (216 atoms): 1,590 to 2,735 s each on 16 vCPUs (AMD EPYC).", "PBEsol single points without a core hole and with each, in VASP, from a semilocal warm-up, 5 runs (216 atoms): 379 to 798 s each on 16 vCPUs (AMD EPYC, Intel Xeon).", "PBEsol single point without a core hole, in VASP, from a semilocal warm-up (216 atoms): 180 s on 16 vCPUs (AMD EPYC)."]}